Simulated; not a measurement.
{"kind": "the pinning of a ferroelectric domain wall by a point defect", "material": "PbTiO₃", "phase": "the tetragonal perovskite (P4mm), whose non-polar parent is cubic", "condition": "a bulk crystal with a and b held at SrTiO₃'s measured lattice constant (doi:10.1007/s002690000103) and c relaxed, as in an epitaxial film", "wall": "180° wall on (100)", "defect": "W in place of Ti, with a charge of +2", "site": "at (0.5, 0.5, 0.5) of the non-polar parent's cell", "method": "Plane-wave PAW DFT at 0 K, with no applied field and no zero-point energy, in our DFT code, whose builds are named with the runs below. The main method is r²SCAN+rVV10, on whose forces the structures were relaxed. The periodic cell has 180 sites and two walls, and is 35 Å long. Its vectors are held at the clean cell's, midway through a step. The defect repeats every 7.8 Å along the wall, one to 65 Å², and every energy is for that area. A uniform background balances its charge, with no correction. Its images make a charged sheet, whose field can attract a wall that is more polarisable than a domain. One wall was put at 4 places, 3.9 Å apart. At each, the defect began on its own site, wherever the switching had carried that, and its diffusion wasn't searched. Deep in a domain the defect lies 9.8 Å or more from either wall. Each time DFT relaxed it, the learned potential PET-MAD then relaxed 11 shaken copies, and DFT tried the lowest other forms that it found, and those from the wall's other places, if any. A wall's stated distance leaves out any slide or lean of under a fifth of a step. At its lowest place, the host's moves and any empty site count from a clean cell whose wall lies only about there, which can shift them by 0.1 Å or more. A climbing elastic band joins each place to the next. It began on the clean wall's path, and on another too where PET-MAD found a lower one from other orders of the moving rows. The wall was held flat, so that all the rows of atoms in one plane reverse together, and PET-MAD proposed the band's steps. A wall that moves row by row meets lower barriers. The values in r²SCAN, PBEsol, LDA and HSE06 are single points on the main method's structures, which tend to agree better than separate relaxations would. In one test such points' barriers in the LDA and HSE06 changed by 15 mJ/m² with the cell's length, or about a fifth of a typical 180° wall's. Our DFT code's energies are on a shifted 3×3×1 k-mesh, where the relaxations and the images of the bands had 2×2×1, at a cutoff of 540 eV (510 in HSE06). Its search for lower electronic states was on for each of those points, which were closed shells, without spin.", "numerical_checks": "For 55 cases in AlN, GaN and ZnO, a cell of 1.5 or 2 times the area, with longer columns, changed 54 bindings by 0.012 eV on average (7% of their mean size, and 0.15 eV at most, though some under 0.04 eV rose by half or more), and one by 0.22 eV, or 46% (GaN's N vacancy with a charge of +3, which took another form in the wider cell). But the barrier through the defect, less the clean wall's, fell in 46 of the 47 that have one, on average by about 100% of its mean size, and in nine enough to change its sign. For three defects in PbTiO₃, at 2.25 times the area, those two changes were 27% and 87%. For six at HfO₂'s Pbca wall, at twice the area, they were 7% and 104%, and for a charged vacancy the second changed sign. At another of HfO₂'s (010) walls three bindings fell by 8 to 38%, most for a charged vacancy that had held the wall partway through a step. So barriers, and such bindings, hold only for the cell that is named. Other walls of fluorites, and the niobates, hadn't been compared so. In 16 cases VASP's bindings on the same structures differed by 4% on average. Three times as many shaken copies changed none of 15 defects in AlN, HfO₂ and PbTiO₃ by over 1 meV, but shakes can miss a lower form altogether. Only fluorites can have had such starts, and the method says if they did. ", "series": ["The 180° wall on (100), in PbTiO₃, a bulk crystal with a and b held at SrTiO₃'s measured lattice constant (doi:10.1007/s002690000103) and c relaxed, as in an epitaxial film, with a defect at (0.5, 0.5, 0.5) of the non-polar parent's cell, in a supercell of 180 sites, changing the defect"], "lab_check": "No measured barrier or binding energy was found, nor any directly measured wall energy, so those are unchecked. The check on walls' widths was missed. In the main method PbTiO₃'s 90° wall has a width 2ξ of 3.5 Å, against 10 to 15 Å imaged at room temperature (65 to 77% less), and its energy of 70 mJ/m² is 40% above an estimate from those images (both as quoted in arXiv:cond-mat/0109257). Its 180° wall on SrTiO₃'s lattice goes from −90% to +90% in 1.4 cells, against 2 to 3 (arXiv:2209.01912). BaTiO₃'s 90° wall couldn't be compared, since its unstrained tetragonal phase is unstable at 0 K. PbTiO₃'s c/a is 1.086 in the main method and 1.167 in plain r²SCAN, against 1.064 at room temperature (2 and 10% more; doi:10.1107/S2052520616005114). Fe paired with an oxygen vacancy pins walls more than Nb does, as the hardening of PZT suggests (PMC5458888).", "frame": "The wall lies in the xy plane, with the domain A above it and B below, and a step moves it upwards, so that B grows. From the non-polar parent, A's cations are shifted against its anions towards +x, and B's towards −x, and at a 90° wall both towards +z as well. A row is a line of atoms along x.", "meanings": "The binding energy is how far the lowest of the wall's places lies below the defect deep in the domain that it prefers. It's about zero or negative for a defect that repels the wall. The highest climb is the largest rise from any place to a later one as the wall passes, where steps beyond those calculated are taken to have the clean barrier.", "binding_energy_eV": {"r²SCAN+rVV10": 0.039, "r²SCAN": 0.04, "PBEsol": 0.035, "LDA": 0.043, "HSE06": 0.048}, "energy_deep_in_B_less_that_deep_in_A_eV": {"r²SCAN+rVV10": 0.001, "r²SCAN": 0.001, "PBEsol": 0.001, "LDA": 0.003, "HSE06": 0.002}, "clean_wall's_barrier_eV": {"r²SCAN+rVV10": 0.335, "r²SCAN": 0.349, "PBEsol": 0.336, "LDA": 0.379, "HSE06": 0.417}, "barrier_of_the_step_through_the_defect_upwards_and_downwards_eV": {"r²SCAN+rVV10": [0.411, 0.41], "r²SCAN": [0.425, 0.425], "PBEsol": [0.397, 0.397], "LDA": [0.439, 0.438], "HSE06": [0.517, 0.517]}, "highest_climb_to_pass_the_defect_upwards_and_downwards_eV": {"r²SCAN+rVV10": [0.413, 0.412], "r²SCAN": [0.429, 0.428], "PBEsol": [0.398, 0.397], "LDA": [0.448, 0.447], "HSE06": [0.525, 0.523]}, "agreement": "The methods agree on the sign of the defect's binding energy to the wall, and span 27% of the largest value. The methods agree on the sign of the barrier of the step through the defect, as the mean of its two directions, less the clean wall's, and span 40% of the largest value. The methods agree on the sign of the highest climb to pass the defect, in the harder direction, less the clean wall's barrier, and span 43% of the largest value.", "as_the_wall_passes": {"states": ["defect deep in A", "wall 5.9 Å below the defect", "top of band 1", "wall 2.0 Å below the defect", "top of band 2", "wall 2.0 Å above the defect", "top of band 3", "wall 5.9 Å above the defect", "defect deep in B"], "energies_eV": {"r²SCAN+rVV10": [0.0, -0.039, 0.253, -0.037, 0.373, -0.037, 0.254, -0.039, 0.001], "r²SCAN": [0.0, -0.04, 0.265, -0.037, 0.388, -0.037, 0.266, -0.039, 0.001], "PBEsol": [0.0, -0.035, 0.255, -0.034, 0.363, -0.034, 0.256, -0.034, 0.001], "LDA": [0.0, -0.043, 0.286, -0.034, 0.405, -0.033, 0.288, -0.041, 0.003], "HSE06": [0.0, -0.048, 0.331, -0.04, 0.477, -0.04, 0.331, -0.046, 0.002]}}, "in_r²SCAN+rVV10": {"clean_wall_energy_mJ_per_m2": 177, "single_domain": {"lattice_Å": {"a": 3.905, "c": 4.133}, "tensile_stress_GPa": {"a": 1.4, "c": 0.0}, "change_of_polarisation_as_the_wall_passes_by_Berry_phases_µC_per_cm2": 180.6}, "deep_in_A": {"W in place of Ti": {"distances_to_the_nearest_counter_ions_Å": [1.79, 1.9, 1.91, 1.92, 1.92, 2.19], "Bader_charge": 3.11}, "furthest_move_of_a_host_atom": "Pb, by 0.20 Å"}, "deep_in_B": {"W in place of Ti": {"distances_to_the_nearest_counter_ions_Å": [1.79, 1.9, 1.91, 1.92, 1.92, 2.19], "Bader_charge": 3.11}, "furthest_move_of_a_host_atom": "Pb, by 0.20 Å"}, "at_the_lowest_of_the_wall's_places": {"W in place of Ti": {"distances_to_the_nearest_counter_ions_Å": [1.79, 1.88, 1.92, 1.92, 1.93, 2.18], "Bader_charge": 3.11}, "furthest_move_of_a_host_atom": "Pb, by 0.26 Å"}}, "from_the_last_filled_level_to_the_first_empty_one_on_the_k-mesh_deep_in_A_deep_in_B_and_at_the_lowest_place_eV": {"r²SCAN+rVV10": [2.35, 2.34, 2.33], "HSE06": [3.14, 3.13, 3.14], "with_the_walls_and_no_defect": {"r²SCAN+rVV10": 2.45, "HSE06": 3.34}}, "structure_in_r²SCAN+rVV10": {"about": "The atoms within 3.9 Å of the defect at the lowest of the wall's places, in Å from it.", "atoms": ["W 0.000 0.000 0.000", "O 1.790 -0.001 0.022", "O -0.209 -0.004 -1.871", "O -0.211 1.904 0.033", "O -0.211 -1.907 0.034", "O -0.247 -0.001 1.915", "O -2.184 -0.001 0.013", "Pb -1.896 -2.027 2.054", "Pb -1.896 2.029 2.054", "Pb -1.899 -2.024 -2.133", "Pb -1.899 2.033 -2.131", "Pb 2.347 1.980 1.968", "Pb 2.348 -1.980 1.968", "Pb 2.362 -1.971 -2.014", "Pb 2.361 1.978 -2.014"]}, "run_times": ["r²SCAN+rVV10 relaxation of the unit cell in our DFT code, with starts or steps proposed by the learned potential PET-MAD, and its Berry phases, 2 runs (5 atoms): 31 to 37 s each on 8 vCPUs (AMD EPYC).", "r²SCAN+rVV10 relaxations and elastic bands of a clean wall in our DFT code, with starts or steps proposed by the learned potential PET-MAD (45 atoms): 1,074 s on 8 vCPUs (AMD EPYC).", "r²SCAN+rVV10 single points in our DFT code, with a search for lower electronic states (45 atoms): 263 s on 8 vCPUs (AMD EPYC).", "r²SCAN+rVV10 relaxations and elastic bands of the clean wall in the defect's cell, in our DFT code, with starts or steps proposed by the learned potential PET-MAD (180 atoms): 1,959 s on 16 vCPUs (AMD EPYC).", "r²SCAN+rVV10 relaxations of the defect with the wall at one place, in our DFT code, with starts or steps proposed by the learned potential PET-MAD, 6 runs (180 atoms): 394 to 814 s each on 16 vCPUs (AMD EPYC).", "r²SCAN+rVV10 relaxations in our DFT code, where the defect's forms at the wall's places differed, from each other's: 5 s on 16 vCPUs (AMD EPYC).", "r²SCAN+rVV10 elastic bands of one step of the wall, in our DFT code, with starts or steps proposed by the learned potential PET-MAD, 3 runs (180 atoms): 888 to 1,649 s each on 16 vCPUs (AMD EPYC).", "r²SCAN+rVV10 single points in our DFT code, with a search for lower electronic states, 2 runs (180 atoms): 2,057 to 3,895 s each on 16 vCPUs (AMD EPYC, Intel Xeon 6975P-C).", "r²SCAN single points in our DFT code, with a search for lower electronic states, 2 runs (180 atoms): 1,977 to 3,287 s each on 16 vCPUs (AMD EPYC, Intel Xeon 6975P-C).", "PBEsol single points in our DFT code, with a search for lower electronic states, 2 runs (180 atoms): 1,192 to 1,201 s each on 16 vCPUs (Intel Xeon, Intel Xeon 6975P-C).", "LDA single points in our DFT code, with a search for lower electronic states, 2 runs (180 atoms): 327 to 1,180 s each on 16 vCPUs (AMD EPYC, Intel Xeon 6975P-C).", "HSE06 single points in our DFT code, with a search for lower electronic states, 2 runs (180 atoms): 246 to 440 s each on one H100."]}